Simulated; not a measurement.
{"formula": "MnSn", "space_group": "P6/mmm", "property": "magnetic ground state among collinear orders", "method": {"name": "r²SCAN", "program": "dft", "known_error": "On metals of V to Ni other than oxides and halides in our tests, it told rightly whether a magnet has a net moment or is an antiferromagnet in 82 of 96, made strong magnets' net moments 14% too large on average, and gave moments to 13 of 22 that have no magnetic order. Its competing phases and elements may have used one too. Put on one zero, their energies agreed within 0.13 meV per atom in nine of ten, but about one magnetic run in fifty ended in another state."}, "notes": ["The moments are spins alone, and a site's is that within a sphere whose radius is about 0.4 of its atom's shortest bond.", "A label such as Sn1 counts that element's sites, in the structure's order.", "The values with spin–orbit coupling rest on a further run, with no atom moved and the spins started along c. All the others leave it out.", "r²SCAN puts grey tin, the reference for Sn, about 0.1 eV per atom too far below white tin, the metal (against the real difference in Mehl et al., arXiv:2010.07168). So a metal's formation energy can be about 0.1 eV too high for each Sn atom, as our fit to measured intermetallics also finds, with a wide scatter. That changes its energy above the hull only where elemental Sn is a competing phase.", "r²SCAN can give a metal moments that are too large, or that the real one lacks, and can choose the wrong order.", "r²SCAN's large moments on Mn made several metals' volumes over 5% too large in our tests."], "caution": "Some of these results are doubtful; see the notes after them.", "values": {"magnetic_order": "antiferromagnetic", "kind_of_order_is_decided_in_this_method": true, "net_moment_μB_per_formula_unit": 0.0, "site_moments_μB": {"Mn": [3.54, -3.54, 3.36, -3.36], "Sn1": [0.09, -0.09], "Sn2": [0.11, -0.11, 0.05, -0.05]}, "with_spin_orbit": {"sizes_of_spin_moments_μB": {"Mn": {"from": 3.36, "to": 3.54}}}, "without_it_on_the_same_k_points": {"sizes_of_spin_moments_μB": {"Mn": {"from": 3.36, "to": 3.54}}}, "list_of_orders": [{"order": "the ground state's order (spins opposed in 1/3 of the Mn–Mn pairs at 2.76 Å, none at 4.56 Å and 2/3 at 4.78 Å)", "energy_meV_per_magnetic_atom": -48}, {"order": "spins opposed in 2/3 of the Mn–Mn pairs at 2.76 Å, all at 4.56 Å and 2/3 at 4.78 Å", "energy_meV_per_magnetic_atom": -8.9}, {"order": "parallel spins", "energy_meV_per_magnetic_atom": 0}, {"order": "spins opposed in none of the Mn–Mn pairs at 2.76 Å, all at 4.56 Å and none at 4.78 Å", "energy_meV_per_magnetic_atom": 7.4}]}, "structure": {"cell": {"a": 5.524, "c": 4.559}, "sites": [["Mn", "3f", 0.5, 0, 0], ["Sn", "1a", 0, 0, 0], ["Sn", "2d", "1/3", "2/3", 0.5]], "relaxed_in": "r²SCAN", "starting_structure": "a calculated one from the Open Quantum Materials Database"}, "ground_state": {"method": "r²SCAN", "program": "dft", "energy_above_hull_meV_per_atom": 10}, "notes_on_the_results": {"notes": ["By their coarse meshes of k-points, the list's energies can be several meV off.", "Spins are opposed in 1/3 of the Mn–Mn pairs at 2.76 Å. The spins form (100) layers 2.4 Å apart, two up and two down.", "This is the lowest state found from 17 collinear starts. The list's distances and energies, per Mn, are from rougher runs with fewer k-points, on one structure close to the final one. With the two compared states relaxed and with the full k-points, this state lies 45 meV per Mn below parallel spins. The list leaves out further states, from +24 up.", "In its magnetic order, a distortion strains the crystal by up to 0.3% and shifts atoms by up to 0.05 Å, which is averaged out in the structure that is given."]}}